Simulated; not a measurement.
{"formula": "HfVGe", "space_group": "I4/mmm", "property": "Raman spectrum", "method": {"name": "harmonic modes at Γ, from force constants by displacements in r²SCAN", "program": "The DFT code, with our own scripts for the modes and their symmetries", "known_error": "In our tests on 8 metals, half of 23 measured Raman lines were met within 2.1%, but three were 13 to 15% off."}, "notes": ["Only a few kinds of bond are examined in naming a mode's motion, so it may also stretch others.", "The lines' areas aren't calculated.", "Scattering by magnons is left out.", "The k-points can move a metal's low modes far: in our tests a denser mesh raised one by half in one metal, and made a large imaginary one real in another.", "The values leave out spin–orbit coupling."], "caution": "Some of these results are doubtful; see the notes after them.", "structure": {"cell": {"a": 3.724, "c": 14.387}, "sites": [["Hf", "4e", 0, 0, 0.1769], ["V", "4c", 0, 0.5, 0], ["Ge", "4e", 0, 0, 0.3709]], "relaxed_in": "r²SCAN", "starting_structure": "a calculated one from the Materials Project"}, "values": {"lines_allowed_by_symmetry": 4, "strongest_line_cm-1": null, "strongest_line_percent_of_area": null, "strongest_line_efficiency_1e-9_per_cm_per_sr": null, "total_efficiency_1e-9_per_cm_per_sr": null, "lines": [{"frequency_cm-1": 104, "symmetry": "Eg", "kinetic_energy_and_motion": "Hf 78%, Ge 22%"}, {"frequency_cm-1": 126, "symmetry": "A1g", "kinetic_energy_and_motion": "Hf 96%"}, {"frequency_cm-1": 215, "symmetry": "A1g", "kinetic_energy_and_motion": "Ge 96%; stretches Hf–Ge and V–Ge"}, {"frequency_cm-1": 232, "symmetry": "Eg", "kinetic_energy_and_motion": "Ge 78%, Hf 22%; stretches Hf–Ge"}], "optical_modes_by_where_symmetry_allows_them": {"Raman": "2A1g + 2Eg", "infrared": "2A2u + 3Eu", "neither Raman nor infrared": "B2u"}}, "ground_state": {"method": "r²SCAN", "program": "dft", "energy_above_hull_meV_per_atom": 0, "magnetic_order": "antiferromagnetic"}, "notes_on_the_results": {"notes": ["In r²SCAN the crystal has no gap, so any laser would be in resonance.", "A separate calculation of its harmonic spectrum, by frozen waves, found no imaginary mode at its own wavevectors.", "The remaining notes are on the crystal's structure and ground state.", "Only some starts reach its moments, and DFT often gives such a metal moments that the real one lacks, so this one's may not be real."]}, "run_times": {"this_property": ["r²SCAN finite-difference Γ-point phonons with their ground state (12 atoms, 484 k-points, spin-polarised): 21 min on 16 vCPUs (Intel Xeon)."]}}